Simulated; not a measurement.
{"material": "amorphous B₀.₈Dy₀.₂O₁.₅ on 4H-SiC", "family": "amorphous insulators on GaN and silicon carbide", "design": {"channel": "4H-SiC", "host": "B", "guest": "Dy", "share": 0.2, "nitrogen": 0}, "what": "one periodic stack of amorphous B₀.₈Dy₀.₂O₁.₅ and 4H-SiC(0001), with two interfaces", "formula": "Dy9B37C120H24O81Si120", "method": "Quenched from the melt with the learned potential PET-MAD, and partly relaxed in r²SCAN (our DFT code) with the channel's inner planes held. The barriers use this stack's line-up, HSE06 edges for the channel, and dielectric-dependent PBE0 edges for the vibrating glass. The channel is two mirrored halves, whose backs are capped with hydrogen and face each other across a gap.", "check_against_measurements": {"summary": "Barriers for holes were compared with 18 photoemission values from three groups, mostly of simple oxides on GaN. A change of insulator within one group's values was 0.63 eV off, against 1.03 eV for predicting no change, but among the metal oxides alone it was hardly better than predicting no change. Barriers for electrons failed the same check (1.6 eV off, no better than no change), and oxynitrides, the interface's own dipole and the other properties are unchecked.", "properties": {"barrier for holes": {"bar": "missed, with an error in a change of 0.63 eV, where 0.5 was allowed and predicting no change gives 1.03", "least_change_taken_as_resolved": "0.65 eV"}}, "failed": {"barrier for electrons": "an error in a change of 1.63 eV, against a bar of 0.50 and 1.60 for predicting no change"}}, "known_limit": "Against 12 measured cases on GaN and SiC, ten of this method's conduction edges were within about 0.8 eV, as often high as low. MgO's was about 3 eV too low, and that of an oxide of Al and Ti 1.5 eV too high. So a change in the barrier for electrons between insulators was no better than predicting none. Where our DFT code holds a lanthanide's 4f shell in the core, it uses pslibrary's PAW files with an added f projector. That projector was set by agreement with VASP, so a repeat in VASP isn't wholly independent.", "caveats": ["The learned potential treated Dy as Y. DFT has Dy with its 4f shell in the core, so the edges leave out any 4f levels.", "By our own rule, a cell is partly crystallised if its cations' strongest Bragg peak is over half a perfect crystal's. Glassy ones have 0.15 to 0.4 of it, and some lie between.", "The hybrid's gaps of these glasses can miss those of real films by about 2 eV either way. Silica's is 9.9 eV against a measured 8.9 (Afanas'ev and Stesmans, 2000), and MgO's barriers on GaN are 2.3 eV for holes and 0.1 for electrons, against a measured 1.2 and 2.8 (Supardan and colleagues, 2019)."], "quench_ps": 14.1, "partly_crystallised": false, "strongest_bragg_peak_of_the_cations": 0.202, "barriers_ev": {"electrons": 2.643, "holes": 2.735}, "r2scan_gap_at_one_k_point_ev": 3.004, "largest_force_left_ev_angstrom": 0.793, "structure_from_learned_potential": {"lattice_angstrom": [[9.228, 5.328, 0.0], [-9.228, 5.328, 0.0], [0.0, 0.0, 49.364]], "sites_fractional": [["Si", 0.9994, 0.4982, 0.5546], ["Si", 0.1614, 0.8324, 0.5541], ["Si", 0.0007, 0.0058, 0.5549], ["Si", 0.1704, 0.3379, 0.5559], ["Si", 0.336, 0.6741, 0.558], ["Si", 0.3313, 0.1696, 0.5552], ["Si", 0.5018, 0.5043, 0.5573], ["Si", 0.6661, 0.8352, 0.5569], ["Si", 0.5036, 0.0065, 0.5526], ["Si", 0.6632, 0.3324, 0.5545], ["Si", 0.839, 0.6743, 0.5548], ["Si", 0.8388, 0.1758, 0.5551], ["C", 0.1663, 0.6672, 0.5433], ["C", 0.3315, 0.0005, 0.5426], ["C", 0.1679, 0.171, 0.5422], ["C", 0.3359, 0.5066, 0.5438], ["C", 0.501, 0.8369, 0.5429], ["C", 0.4991, 0.3356, 0.5428], ["C", 0.6693, 0.6702, 0.5433], ["C", 0.8317, 0.0044, 0.5433], ["C", 0.6707, 0.1715, 0.5413], ["C", 0.8321, 0.5014, 0.5432], ["C", 0.0014, 0.8387, 0.5411], ["C", 0.0039, 0.3362, 0.5417], ["Si", 0.1669, 0.6663, 0.5046], ["Si", 0.3323, 0.9999, 0.504], ["Si", 0.167, 0.1677, 0.5042], ["Si", 0.3338, 0.5015, 0.5051], ["Si", 0.5002, 0.8332, 0.5045], ["Si", 0.4996, 0.3341, 0.5044], ["Si", 0.6669, 0.6673, 0.5048], ["Si", 0.8326, 0.0006, 0.5047], ["Si", 0.6679, 0.1675, 0.5035], ["Si", 0.8327, 0.5002, 0.5044], ["Si", 0.0001, 0.8343, 0.5036], ["Si", 0.001, 0.3335, 0.5039], ["C", 0.1667, 0.5, 0.4915], ["C", 0.3333, 0.8333, 0.4915], ["C", 0.1667, 1.0, 0.4915], ["C", 0.3333, 0.3333, 0.4915], ["C", 0.5, 0.6667, 0.4915], ["C", 0.5, 0.1667, 0.4915], ["C", 0.6667, 0.5, 0.4915], ["C", 0.8333, 0.8333, 0.4915], ["C", 0.6667, 1.0, 0.4915], ["C", 0.8333, 0.3333, 0.4915], ["C", 0.0, 0.6667, 0.4915], ["C", 0.0, 0.1667, 0.4915], ["Si", 0.1667, 0.5, 0.4531], ["Si", 0.3333, 0.8333, 0.4531], ["Si", 0.1667, 1.0, 0.4531], ["Si", 0.3333, 0.3333, 0.4531], ["Si", 0.5, 0.6667, 0.4531], ["Si", 0.5, 0.1667, 0.4531], ["Si", 0.6667, 0.5, 0.4531], ["Si", 0.8333, 0.8333, 0.4531], ["Si", 0.6667, 1.0, 0.4531], ["Si", 0.8333, 0.3333, 0.4531], ["Si", 0.0, 0.6667, 0.4531], ["Si", 0.0, 0.1667, 0.4531], ["C", 0.1667, 0.6667, 0.4404], ["C", 0.3333, 0.0, 0.4404], ["C", 0.1667, 0.1667, 0.4404], ["C", 0.3333, 0.5, 0.4404], ["C", 0.5, 0.8333, 0.4404], ["C", 0.5, 0.3333, 0.4404], ["C", 0.6667, 0.6667, 0.4404], ["C", 0.8333, 0.0, 0.4404], ["C", 0.6667, 0.1667, 0.4404], ["C", 0.8333, 0.5, 0.4404], ["C", 0.0, 0.8333, 0.4404], ["C", 0.0, 0.3333, 0.4404], ["Si", 0.1667, 0.6667, 0.4021], ["Si", 0.3333, 0.0, 0.4021], ["Si", 0.1667, 0.1667, 0.4021], ["Si", 0.3333, 0.5, 0.4021], ["Si", 0.5, 0.8333, 0.4021], ["Si", 0.5, 0.3333, 0.4021], ["Si", 0.6667, 0.6667, 0.4021], ["Si", 0.8333, 0.0, 0.4021], ["Si", 0.6667, 0.1667, 0.4021], ["Si", 0.8333, 0.5, 0.4021], ["Si", 0.0, 0.8333, 0.4021], ["Si", 0.0, 0.3333, 0.4021], ["C", 1.0, 0.5, 0.3895], ["C", 0.1667, 0.8333, 0.3895], ["C", 0.0, 0.0, 0.3895], ["C", 0.1667, 0.3333, 0.3895], ["C", 0.3333, 0.6667, 0.3895], ["C", 0.3333, 0.1667, 0.3895], ["C", 0.5, 0.5, 0.3895], ["C", 0.6667, 0.8333, 0.3895], ["C", 0.5, 1.0, 0.3895], ["C", 0.6667, 0.3333, 0.3895], ["C", 0.8333, 0.6667, 0.3895], ["C", 0.8333, 0.1667, 0.3895], ["Si", 1.0, 0.5, 0.3511], ["Si", 0.1667, 0.8333, 0.3511], ["Si", 0.0, 0.0, 0.3511], ["Si", 0.1667, 0.3333, 0.3511], ["Si", 0.3333, 0.6667, 0.3511], ["Si", 0.3333, 0.1667, 0.3511], ["Si", 0.5, 0.5, 0.3511], ["Si", 0.6667, 0.8333, 0.3511], ["Si", 0.5, 1.0, 0.3511], ["Si", 0.6667, 0.3333, 0.3511], ["Si", 0.8333, 0.6667, 0.3511], ["Si", 0.8333, 0.1667, 0.3511], ["C", 0.1667, 0.6667, 0.3383], ["C", 0.3333, 0.0, 0.3383], ["C", 0.1667, 0.1667, 0.3383], ["C", 0.3333, 0.5, 0.3383], ["C", 0.5, 0.8333, 0.3383], ["C", 0.5, 0.3333, 0.3383], ["C", 0.6667, 0.6667, 0.3383], ["C", 0.8333, 0.0, 0.3383], ["C", 0.6667, 0.1667, 0.3383], ["C", 0.8333, 0.5, 0.3383], ["C", 0.0, 0.8333, 0.3383], ["C", 0.0, 0.3333, 0.3383], ["H", 0.1667, 0.6667, 0.3167], ["H", 0.3333, 0.0, 0.3167], ["H", 0.1667, 0.1667, 0.3167], ["H", 0.3333, 0.5, 0.3167], ["H", 0.5, 0.8333, 0.3167], ["H", 0.5, 0.3333, 0.3167], ["H", 0.6667, 0.6667, 0.3167], ["H", 0.8333, 0.0, 0.3167], ["H", 0.6667, 0.1667, 0.3167], ["H", 0.8333, 0.5, 0.3167], ["H", 0.0, 0.8333, 0.3167], ["H", 0.0, 0.3333, 0.3167], ["Si", 0.0055, 0.5074, 0.9988], ["Si", 0.1652, 0.8285, 0.0004], ["Si", 0.0062, 0.0038, 0.9997], ["Si", 0.1728, 0.3374, 0.0007], ["Si", 0.3362, 0.6687, 0.003], ["Si", 0.3277, 0.163, 0.9999], ["Si", 0.4941, 0.4976, 0.0006], ["Si", 0.6637, 0.8321, 0.0005], ["Si", 0.5044, 0.0016, 0.0013], ["Si", 0.6651, 0.3337, 0.9987], ["Si", 0.8318, 0.6707, 0.9987], ["Si", 0.8286, 0.1638, 0.9999], ["C", 0.1675, 0.6666, 0.0142], ["C", 0.3328, 0.9982, 0.0118], ["C", 0.1672, 0.1689, 0.0138], ["C", 0.3336, 0.5013, 0.0146], ["C", 0.5019, 0.8358, 0.0143], ["C", 0.4975, 0.331, 0.0119], ["C", 0.6636, 0.6645, 0.0122], ["C", 0.8349, 0.9991, 0.0118], ["C", 0.6675, 0.1704, 0.0136], ["C", 0.8339, 0.5022, 0.0107], ["C", 0.0002, 0.8339, 0.0122], ["C", 0.0001, 0.3344, 0.0103], ["Si", 0.1663, 0.6665, 0.0517], ["Si", 0.3331, 0.9996, 0.0508], ["Si", 0.1667, 0.1671, 0.0514], ["Si", 0.3334, 0.4999, 0.052], ["Si", 0.5006, 0.834, 0.0518], ["Si", 0.4995, 0.3326, 0.0507], ["Si", 0.6662, 0.6662, 0.0508], ["Si", 0.8338, 0.9999, 0.0506], ["Si", 0.6669, 0.1679, 0.0513], ["Si", 0.8335, 0.5005, 0.0501], ["Si", 0.9998, 0.8333, 0.0507], ["Si", 0.9999, 0.3337, 0.0502], ["C", 0.1667, 0.5, 0.0636], ["C", 0.3333, 0.8333, 0.0636], ["C", 0.1667, 1.0, 0.0636], ["C", 0.3333, 0.3333, 0.0636], ["C", 0.5, 0.6667, 0.0636], ["C", 0.5, 0.1667, 0.0636], ["C", 0.6667, 0.5, 0.0636], ["C", 0.8333, 0.8333, 0.0636], ["C", 0.6667, 1.0, 0.0636], ["C", 0.8333, 0.3333, 0.0636], ["C", 0.0, 0.6667, 0.0636], ["C", 0.0, 0.1667, 0.0636], ["Si", 0.1667, 0.5, 0.102], ["Si", 0.3333, 0.8333, 0.102], ["Si", 0.1667, 1.0, 0.102], ["Si", 0.3333, 0.3333, 0.102], ["Si", 0.5, 0.6667, 0.102], ["Si", 0.5, 0.1667, 0.102], ["Si", 0.6667, 0.5, 0.102], ["Si", 0.8333, 0.8333, 0.102], ["Si", 0.6667, 1.0, 0.102], ["Si", 0.8333, 0.3333, 0.102], ["Si", 0.0, 0.6667, 0.102], ["Si", 0.0, 0.1667, 0.102], ["C", 0.1667, 0.6667, 0.1148], ["C", 0.3333, 0.0, 0.1148], ["C", 0.1667, 0.1667, 0.1148], ["C", 0.3333, 0.5, 0.1148], ["C", 0.5, 0.8333, 0.1148], ["C", 0.5, 0.3333, 0.1148], ["C", 0.6667, 0.6667, 0.1148], ["C", 0.8333, 0.0, 0.1148], ["C", 0.6667, 0.1667, 0.1148], ["C", 0.8333, 0.5, 0.1148], ["C", 0.0, 0.8333, 0.1148], ["C", 0.0, 0.3333, 0.1148], ["Si", 0.1667, 0.6667, 0.153], ["Si", 0.3333, 0.0, 0.153], ["Si", 0.1667, 0.1667, 0.153], ["Si", 0.3333, 0.5, 0.153], ["Si", 0.5, 0.8333, 0.153], ["Si", 0.5, 0.3333, 0.153], ["Si", 0.6667, 0.6667, 0.153], ["Si", 0.8333, 0.0, 0.153], ["Si", 0.6667, 0.1667, 0.153], ["Si", 0.8333, 0.5, 0.153], ["Si", 0.0, 0.8333, 0.153], ["Si", 0.0, 0.3333, 0.153], ["C", 1.0, 0.5, 0.1657], ["C", 0.1667, 0.8333, 0.1657], ["C", 0.0, 0.0, 0.1657], ["C", 0.1667, 0.3333, 0.1657], ["C", 0.3333, 0.6667, 0.1657], ["C", 0.3333, 0.1667, 0.1657], ["C", 0.5, 0.5, 0.1657], ["C", 0.6667, 0.8333, 0.1657], ["C", 0.5, 1.0, 0.1657], ["C", 0.6667, 0.3333, 0.1657], ["C", 0.8333, 0.6667, 0.1657], ["C", 0.8333, 0.1667, 0.1657], ["Si", 1.0, 0.5, 0.204], ["Si", 0.1667, 0.8333, 0.204], ["Si", 0.0, 0.0, 0.204], ["Si", 0.1667, 0.3333, 0.204], ["Si", 0.3333, 0.6667, 0.204], ["Si", 0.3333, 0.1667, 0.204], ["Si", 0.5, 0.5, 0.204], ["Si", 0.6667, 0.8333, 0.204], ["Si", 0.5, 1.0, 0.204], ["Si", 0.6667, 0.3333, 0.204], ["Si", 0.8333, 0.6667, 0.204], ["Si", 0.8333, 0.1667, 0.204], ["C", 0.1667, 0.6667, 0.2168], ["C", 0.3333, 0.0, 0.2168], ["C", 0.1667, 0.1667, 0.2168], ["C", 0.3333, 0.5, 0.2168], ["C", 0.5, 0.8333, 0.2168], ["C", 0.5, 0.3333, 0.2168], ["C", 0.6667, 0.6667, 0.2168], ["C", 0.8333, 0.0, 0.2168], ["C", 0.6667, 0.1667, 0.2168], ["C", 0.8333, 0.5, 0.2168], ["C", 0.0, 0.8333, 0.2168], ["C", 0.0, 0.3333, 0.2168], ["H", 0.1667, 0.6667, 0.2385], ["H", 0.3333, 0.0, 0.2385], ["H", 0.1667, 0.1667, 0.2385], ["H", 0.3333, 0.5, 0.2385], ["H", 0.5, 0.8333, 0.2385], ["H", 0.5, 0.3333, 0.2385], ["H", 0.6667, 0.6667, 0.2385], ["H", 0.8333, 0.0, 0.2385], ["H", 0.6667, 0.1667, 0.2385], ["H", 0.8333, 0.5, 0.2385], ["H", 0.0, 0.8333, 0.2385], ["H", 0.0, 0.3333, 0.2385], ["O", 0.3368, 0.3897, 0.927], ["B", 0.6057, 0.7639, 0.9434], ["Dy", 0.3516, 0.876, 0.6181], ["Dy", 0.5064, 0.734, 0.7144], ["B", 0.2523, 0.2579, 0.9121], ["O", 0.3751, 0.94, 0.7739], ["O", 0.0048, 0.8361, 0.6253], ["O", 0.8831, 0.022, 0.7065], ["O", 0.2594, 0.6712, 0.7244], ["O", 0.9814, 0.4745, 0.5877], ["O", 0.863, 0.2281, 0.7201], ["O", 0.0836, 0.5239, 0.7967], ["O", 0.4399, 0.5234, 0.829], ["B", 0.0952, 0.4052, 0.7984], ["B", 0.8754, 0.7692, 0.7962], ["O", 0.4114, 0.5838, 0.6812], ["B", 0.9015, 0.3462, 0.601], ["O", 0.4807, 0.7432, 0.9305], ["B", 0.0433, 0.1957, 0.7694], ["B", 0.3815, 0.4497, 0.6766], ["O", 0.3675, 0.1568, 0.7763], ["B", 0.1674, 0.1013, 0.9532], ["O", 0.0018, 0.7897, 0.7991], ["O", 0.0376, 0.5439, 0.9659], ["O", 0.2741, 0.4602, 0.6296], ["O", 0.8485, 0.209, 0.5888], ["O", 0.9551, 0.1095, 0.7493], ["B", 0.3543, 0.7059, 0.9438], ["O", 0.6707, 0.8909, 0.6817], ["O", 0.2442, 0.825, 0.6581], ["B", 0.0066, 0.7864, 0.6005], ["B", 0.9011, 0.1209, 0.7253], ["B", 0.3822, 0.2778, 0.6774], ["O", 0.8287, 0.6896, 0.9662], ["O", 0.6608, 0.8298, 0.5898], ["Dy", 0.4187, 0.4865, 0.8736], ["O", 0.5132, 0.0358, 0.586], ["O", 0.2171, 0.8444, 0.704], ["O", 0.7487, 0.7492, 0.7956], ["B", 0.1365, 0.6768, 0.9549], ["B", 0.27, 0.1379, 0.6135], ["O", 0.0373, 0.0211, 0.9669], ["B", 0.5832, 0.1684, 0.5997], ["O", 0.7947, 0.5794, 0.9233], ["O", 0.5373, 0.8521, 0.755], ["O", 0.6573, 0.3343, 0.9656], ["B", 0.3372, 0.4076, 0.9542], ["Dy", 0.1059, 0.9355, 0.6639], ["B", 0.7746, 0.6675, 0.9401], ["O", 0.91, 0.0021, 0.6598], ["O", 0.8656, 0.349, 0.6274], ["O", 0.2633, 0.271, 0.8855], ["O", 0.2058, 0.3502, 0.9678], ["Dy", 0.5224, 0.6488, 0.7796], ["O", 0.8834, 0.4527, 0.7253], ["O", 0.531, 0.0112, 0.9685], ["O", 0.1395, 0.8192, 0.5881], ["B", 0.5665, 0.9224, 0.6669], ["Dy", 0.6087, 0.2507, 0.7066], ["O", 0.6201, 0.5203, 0.8869], ["O", 0.6905, 0.7224, 0.9304], ["B", 0.6716, 0.4837, 0.9079], ["O", 0.8741, 0.6999, 0.5877], ["O", 0.6203, 0.6499, 0.7394], ["O", 0.2164, 0.7469, 0.8461], ["O", 0.3992, 0.1657, 0.6835], ["B", 0.3006, 0.235, 0.78], ["O", 0.5035, 0.5078, 0.5895], ["B", 0.2647, 0.6837, 0.8609], ["B", 0.9519, 0.3719, 0.7266], ["B", 0.307, 0.8459, 0.6822], ["B", 0.8226, 0.9743, 0.6812], ["O", 0.212, 0.2154, 0.6247], ["O", 0.0914, 0.4203, 0.7333], ["O", 0.6489, 0.301, 0.5881], ["O", 0.7057, 0.3229, 0.6609], ["O", 0.0078, 0.2852, 0.7827], ["O", 0.3348, 0.5402, 0.7501], ["B", 0.6786, 0.5645, 0.733], ["B", 0.3321, 0.4265, 0.8134], ["O", 0.5715, 0.139, 0.6268], ["Dy", 0.4941, 0.6276, 0.624], ["O", 0.6125, 0.4415, 0.7191], ["O", 0.2829, 0.3153, 0.6887], ["O", 0.7196, 0.6949, 0.6406], ["O", 0.3468, 0.7037, 0.5907], ["B", 0.8197, 0.6665, 0.653], ["O", 0.999, 0.0058, 0.5872], ["O", 0.9053, 0.7398, 0.6743], ["O", 0.3793, 0.3728, 0.7917], ["O", 0.5238, 0.8576, 0.6413], ["O", 0.3465, 0.6682, 0.9706], ["O", 0.2995, 0.1502, 0.9669], ["O", 0.157, 0.1744, 0.7753], ["O", 0.2764, 0.037, 0.6288], ["B", 0.1769, 0.7367, 0.7225], ["O", 0.063, 0.6948, 0.7398], ["O", 0.7947, 0.1457, 0.9673], ["O", 0.3333, 0.1693, 0.588], ["O", 0.3133, 0.6232, 0.8759], ["O", 0.5125, 0.1298, 0.7421], ["O", 0.1639, 0.3355, 0.5885], ["O", 0.4685, 0.4854, 0.9675], ["B", 0.6394, 0.1809, 0.6513], ["O", 0.6486, 0.8299, 0.968], ["B", 0.2259, 0.5382, 0.7372], ["B", 0.639, 0.2863, 0.9386], ["B", 0.6613, 0.104, 0.956], ["Dy", 0.1854, 0.7472, 0.8022], ["O", 0.6546, 0.1692, 0.9328], ["B", 0.4217, 0.081, 0.7625], ["Dy", 0.8397, 0.9095, 0.6186], ["O", 0.1601, 0.8034, 0.9673], ["O", 0.6012, 0.3441, 0.9182], ["O", 0.8429, 0.5569, 0.6411], ["O", 0.4019, 0.7609, 0.7948], ["O", 0.4704, 0.4062, 0.6623], ["O", 0.8192, 0.6193, 0.7439], ["B", 0.4477, 0.8578, 0.7734], ["B", 0.8099, 0.4209, 0.6423], ["O", 0.2283, 0.6917, 0.9336], ["B", 0.2208, 0.3426, 0.6144], ["B", 0.9204, 0.5888, 0.7359], ["O", 0.6322, 0.0836, 0.6694], ["O", 0.1669, 0.1319, 0.9266], ["O", 0.4426, 0.8712, 0.6877], ["O", 0.1927, 0.3967, 0.8161]]}, "structure_after_r2scan": {"lattice_angstrom": [[9.228, 5.328, 0.0], [-9.228, 5.328, 0.0], [0.0, 0.0, 49.364]], "sites_fractional": [["Si", 0.9988, 0.4949, 0.5548], ["Si", 0.1621, 0.8289, 0.5536], ["Si", 0.0009, 0.0013, 0.5546], ["Si", 0.1724, 0.335, 0.5569], ["Si", 0.336, 0.6693, 0.5578], ["Si", 0.3312, 0.1648, 0.5555], ["Si", 0.5028, 0.5008, 0.5568], ["Si", 0.6669, 0.8322, 0.5568], ["Si", 0.5021, 0.0014, 0.5522], ["Si", 0.6619, 0.3271, 0.5549], ["Si", 0.8389, 0.6704, 0.5545], ["Si", 0.8386, 0.1717, 0.5548], ["C", 0.1663, 0.6635, 0.5434], ["C", 0.3313, 0.9975, 0.5424], ["C", 0.1684, 0.1686, 0.5427], ["C", 0.3359, 0.5027, 0.5438], ["C", 0.5009, 0.8331, 0.543], ["C", 0.4988, 0.3314, 0.5431], ["C", 0.6698, 0.6675, 0.5431], ["C", 0.8322, 0.0013, 0.5432], ["C", 0.67, 0.1674, 0.5414], ["C", 0.8312, 0.4971, 0.5435], ["C", 0.0016, 0.835, 0.5409], ["C", 0.0056, 0.3336, 0.5423], ["Si", 0.1668, 0.6654, 0.5045], ["Si", 0.3321, 0.9994, 0.504], ["Si", 0.1672, 0.1676, 0.5044], ["Si", 0.3336, 0.5006, 0.5051], ["Si", 0.5001, 0.8324, 0.5045], ["Si", 0.4996, 0.3332, 0.5046], ["Si", 0.6672, 0.6669, 0.5047], ["Si", 0.8326, 0.0001, 0.5046], ["Si", 0.6678, 0.1669, 0.5036], ["Si", 0.8323, 0.4992, 0.5045], ["Si", 0.0002, 0.8338, 0.5035], ["Si", 0.0017, 0.3332, 0.5042], ["C", 0.1667, 0.5, 0.4915], ["C", 0.3333, 0.8333, 0.4915], ["C", 0.1667, 1.0, 0.4915], ["C", 0.3333, 0.3333, 0.4915], ["C", 0.5, 0.6667, 0.4915], ["C", 0.5, 0.1667, 0.4915], ["C", 0.6667, 0.5, 0.4915], ["C", 0.8333, 0.8333, 0.4915], ["C", 0.6667, 1.0, 0.4915], ["C", 0.8333, 0.3333, 0.4915], ["C", 0.0, 0.6667, 0.4915], ["C", 0.0, 0.1667, 0.4915], ["Si", 0.1667, 0.5, 0.4531], ["Si", 0.3333, 0.8333, 0.4531], ["Si", 0.1667, 1.0, 0.4531], ["Si", 0.3333, 0.3333, 0.4531], ["Si", 0.5, 0.6667, 0.4531], ["Si", 0.5, 0.1667, 0.4531], ["Si", 0.6667, 0.5, 0.4531], ["Si", 0.8333, 0.8333, 0.4531], ["Si", 0.6667, 1.0, 0.4531], ["Si", 0.8333, 0.3333, 0.4531], ["Si", 0.0, 0.6667, 0.4531], ["Si", 0.0, 0.1667, 0.4531], ["C", 0.1667, 0.6667, 0.4404], ["C", 0.3333, 0.0, 0.4404], ["C", 0.1667, 0.1667, 0.4404], ["C", 0.3333, 0.5, 0.4404], ["C", 0.5, 0.8333, 0.4404], ["C", 0.5, 0.3333, 0.4404], ["C", 0.6667, 0.6667, 0.4404], ["C", 0.8333, 0.0, 0.4404], ["C", 0.6667, 0.1667, 0.4404], ["C", 0.8333, 0.5, 0.4404], ["C", 0.0, 0.8333, 0.4404], ["C", 0.0, 0.3333, 0.4404], ["Si", 0.1667, 0.6667, 0.4021], ["Si", 0.3333, 0.0, 0.4021], ["Si", 0.1667, 0.1667, 0.4021], ["Si", 0.3333, 0.5, 0.4021], ["Si", 0.5, 0.8333, 0.4021], ["Si", 0.5, 0.3333, 0.4021], ["Si", 0.6667, 0.6667, 0.4021], ["Si", 0.8333, 0.0, 0.4021], ["Si", 0.6667, 0.1667, 0.4021], ["Si", 0.8333, 0.5, 0.4021], ["Si", 0.0, 0.8333, 0.4021], ["Si", 0.0, 0.3333, 0.4021], ["C", 1.0, 0.5, 0.3895], ["C", 0.1667, 0.8333, 0.3895], ["C", 0.0, 0.0, 0.3895], ["C", 0.1667, 0.3333, 0.3895], ["C", 0.3333, 0.6667, 0.3895], ["C", 0.3333, 0.1667, 0.3895], ["C", 0.5, 0.5, 0.3895], ["C", 0.6667, 0.8333, 0.3895], ["C", 0.5, 1.0, 0.3895], ["C", 0.6667, 0.3333, 0.3895], ["C", 0.8333, 0.6667, 0.3895], ["C", 0.8333, 0.1667, 0.3895], ["Si", 1.0, 0.5, 0.3511], ["Si", 0.1667, 0.8333, 0.3511], ["Si", 0.0, 0.0, 0.3511], ["Si", 0.1667, 0.3333, 0.3511], ["Si", 0.3333, 0.6667, 0.3511], ["Si", 0.3333, 0.1667, 0.3511], ["Si", 0.5, 0.5, 0.3511], ["Si", 0.6667, 0.8333, 0.3511], ["Si", 0.5, 1.0, 0.3511], ["Si", 0.6667, 0.3333, 0.3511], ["Si", 0.8333, 0.6667, 0.3511], ["Si", 0.8333, 0.1667, 0.3511], ["C", 0.1667, 0.6667, 0.3383], ["C", 0.3333, 0.0, 0.3383], ["C", 0.1667, 0.1667, 0.3383], ["C", 0.3333, 0.5, 0.3383], ["C", 0.5, 0.8333, 0.3383], ["C", 0.5, 0.3333, 0.3383], ["C", 0.6667, 0.6667, 0.3383], ["C", 0.8333, 0.0, 0.3383], ["C", 0.6667, 0.1667, 0.3383], ["C", 0.8333, 0.5, 0.3383], ["C", 0.0, 0.8333, 0.3383], ["C", 0.0, 0.3333, 0.3383], ["H", 0.1667, 0.6667, 0.3167], ["H", 0.3333, 0.0, 0.3167], ["H", 0.1667, 0.1667, 0.3167], ["H", 0.3333, 0.5, 0.3167], ["H", 0.5, 0.8333, 0.3167], ["H", 0.5, 0.3333, 0.3167], ["H", 0.6667, 0.6667, 0.3167], ["H", 0.8333, 0.0, 0.3167], ["H", 0.6667, 0.1667, 0.3167], ["H", 0.8333, 0.5, 0.3167], ["H", 0.0, 0.8333, 0.3167], ["H", 0.0, 0.3333, 0.3167], ["Si", 0.0052, 0.5071, 0.9986], ["Si", 0.1653, 0.8286, 0.0002], ["Si", 0.0062, 0.0037, 0.9995], ["Si", 0.1728, 0.3371, 0.0004], ["Si", 0.3361, 0.6683, 0.0029], ["Si", 0.3281, 0.1629, 1.0], ["Si", 0.4946, 0.4977, 0.0007], ["Si", 0.664, 0.8319, 0.0001], ["Si", 0.5043, 0.0012, 0.0011], ["Si", 0.6653, 0.3342, 0.9987], ["Si", 0.832, 0.6704, 0.9986], ["Si", 0.8288, 0.1637, 0.9997], ["C", 0.1678, 0.6665, 0.014], ["C", 0.3332, 0.9981, 0.0117], ["C", 0.1672, 0.1688, 0.0137], ["C", 0.3335, 0.5012, 0.0145], ["C", 0.5021, 0.8355, 0.014], ["C", 0.4979, 0.3311, 0.0118], ["C", 0.6641, 0.6648, 0.0121], ["C", 0.8349, 0.9991, 0.0115], ["C", 0.6676, 0.1705, 0.0134], ["C", 0.834, 0.5022, 0.0107], ["C", 0.0003, 0.8339, 0.012], ["C", 0.0003, 0.3343, 0.0101], ["Si", 0.1664, 0.6664, 0.0515], ["Si", 0.3332, 0.9995, 0.0507], ["Si", 0.1667, 0.1671, 0.0513], ["Si", 0.3333, 0.4998, 0.0518], ["Si", 0.5006, 0.8339, 0.0516], ["Si", 0.4995, 0.3325, 0.0506], ["Si", 0.666, 0.6661, 0.0507], ["Si", 0.8338, 0.9997, 0.0505], ["Si", 0.6668, 0.1678, 0.0511], ["Si", 0.8335, 0.5004, 0.0501], ["Si", 0.9998, 0.8333, 0.0506], ["Si", 1.0, 0.3336, 0.0501], ["C", 0.1667, 0.5, 0.0636], ["C", 0.3333, 0.8333, 0.0636], ["C", 0.1667, 1.0, 0.0636], ["C", 0.3333, 0.3333, 0.0636], ["C", 0.5, 0.6667, 0.0636], ["C", 0.5, 0.1667, 0.0636], ["C", 0.6667, 0.5, 0.0636], ["C", 0.8333, 0.8333, 0.0636], ["C", 0.6667, 1.0, 0.0636], ["C", 0.8333, 0.3333, 0.0636], ["C", 0.0, 0.6667, 0.0636], ["C", 0.0, 0.1667, 0.0636], ["Si", 0.1667, 0.5, 0.102], ["Si", 0.3333, 0.8333, 0.102], ["Si", 0.1667, 1.0, 0.102], ["Si", 0.3333, 0.3333, 0.102], ["Si", 0.5, 0.6667, 0.102], ["Si", 0.5, 0.1667, 0.102], ["Si", 0.6667, 0.5, 0.102], ["Si", 0.8333, 0.8333, 0.102], ["Si", 0.6667, 1.0, 0.102], ["Si", 0.8333, 0.3333, 0.102], ["Si", 0.0, 0.6667, 0.102], ["Si", 0.0, 0.1667, 0.102], ["C", 0.1667, 0.6667, 0.1148], ["C", 0.3333, 0.0, 0.1148], ["C", 0.1667, 0.1667, 0.1148], ["C", 0.3333, 0.5, 0.1148], ["C", 0.5, 0.8333, 0.1148], ["C", 0.5, 0.3333, 0.1148], ["C", 0.6667, 0.6667, 0.1148], ["C", 0.8333, 0.0, 0.1148], ["C", 0.6667, 0.1667, 0.1148], ["C", 0.8333, 0.5, 0.1148], ["C", 0.0, 0.8333, 0.1148], ["C", 0.0, 0.3333, 0.1148], ["Si", 0.1667, 0.6667, 0.153], ["Si", 0.3333, 0.0, 0.153], ["Si", 0.1667, 0.1667, 0.153], ["Si", 0.3333, 0.5, 0.153], ["Si", 0.5, 0.8333, 0.153], ["Si", 0.5, 0.3333, 0.153], ["Si", 0.6667, 0.6667, 0.153], ["Si", 0.8333, 0.0, 0.153], ["Si", 0.6667, 0.1667, 0.153], ["Si", 0.8333, 0.5, 0.153], ["Si", 0.0, 0.8333, 0.153], ["Si", 0.0, 0.3333, 0.153], ["C", 1.0, 0.5, 0.1657], ["C", 0.1667, 0.8333, 0.1657], ["C", 0.0, 0.0, 0.1657], ["C", 0.1667, 0.3333, 0.1657], ["C", 0.3333, 0.6667, 0.1657], ["C", 0.3333, 0.1667, 0.1657], ["C", 0.5, 0.5, 0.1657], ["C", 0.6667, 0.8333, 0.1657], ["C", 0.5, 1.0, 0.1657], ["C", 0.6667, 0.3333, 0.1657], ["C", 0.8333, 0.6667, 0.1657], ["C", 0.8333, 0.1667, 0.1657], ["Si", 1.0, 0.5, 0.204], ["Si", 0.1667, 0.8333, 0.204], ["Si", 0.0, 0.0, 0.204], ["Si", 0.1667, 0.3333, 0.204], ["Si", 0.3333, 0.6667, 0.204], ["Si", 0.3333, 0.1667, 0.204], ["Si", 0.5, 0.5, 0.204], ["Si", 0.6667, 0.8333, 0.204], ["Si", 0.5, 1.0, 0.204], ["Si", 0.6667, 0.3333, 0.204], ["Si", 0.8333, 0.6667, 0.204], ["Si", 0.8333, 0.1667, 0.204], ["C", 0.1667, 0.6667, 0.2168], ["C", 0.3333, 0.0, 0.2168], ["C", 0.1667, 0.1667, 0.2168], ["C", 0.3333, 0.5, 0.2168], ["C", 0.5, 0.8333, 0.2168], ["C", 0.5, 0.3333, 0.2168], ["C", 0.6667, 0.6667, 0.2168], ["C", 0.8333, 0.0, 0.2168], ["C", 0.6667, 0.1667, 0.2168], ["C", 0.8333, 0.5, 0.2168], ["C", 0.0, 0.8333, 0.2168], ["C", 0.0, 0.3333, 0.2168], ["H", 0.1667, 0.6667, 0.2385], ["H", 0.3333, 0.0, 0.2385], ["H", 0.1667, 0.1667, 0.2385], ["H", 0.3333, 0.5, 0.2385], ["H", 0.5, 0.8333, 0.2385], ["H", 0.5, 0.3333, 0.2385], ["H", 0.6667, 0.6667, 0.2385], ["H", 0.8333, 0.0, 0.2385], ["H", 0.6667, 0.1667, 0.2385], ["H", 0.8333, 0.5, 0.2385], ["H", 0.0, 0.8333, 0.2385], ["H", 0.0, 0.3333, 0.2385], ["O", 0.3413, 0.389, 0.927], ["B", 0.603, 0.7576, 0.9434], ["Dy", 0.3487, 0.8623, 0.6188], ["Dy", 0.5173, 0.672, 0.7108], ["B", 0.2607, 0.2576, 0.9122], ["O", 0.3691, 0.8637, 0.7714], ["O", 0.0064, 0.8226, 0.6254], ["O", 0.8753, 0.9419, 0.707], ["O", 0.2549, 0.5778, 0.7198], ["O", 0.9806, 0.4693, 0.5881], ["O", 0.8711, 0.1481, 0.7238], ["O", 0.0715, 0.424, 0.7994], ["O", 0.4394, 0.4673, 0.8254], ["B", 0.0846, 0.3061, 0.8009], ["B", 0.8612, 0.6846, 0.7958], ["O", 0.4458, 0.556, 0.6724], ["B", 0.9022, 0.3398, 0.6011], ["O", 0.4797, 0.7411, 0.9305], ["B", 0.0374, 0.1018, 0.7711], ["B", 0.3644, 0.4135, 0.6658], ["O", 0.3768, 0.0881, 0.7772], ["B", 0.1689, 0.1017, 0.9533], ["O", 0.9859, 0.7005, 0.7977], ["O", 0.0363, 0.5431, 0.9657], ["O", 0.2964, 0.426, 0.6341], ["O", 0.8494, 0.204, 0.5886], ["O", 0.9494, 0.0122, 0.7512], ["B", 0.3535, 0.7046, 0.9437], ["O", 0.6654, 0.8721, 0.6821], ["O", 0.2407, 0.805, 0.66], ["B", 0.0083, 0.7783, 0.6001], ["B", 0.8989, 0.035, 0.7277], ["B", 0.3208, 0.2296, 0.6783], ["O", 0.8303, 0.6887, 0.966], ["O", 0.6632, 0.8264, 0.5899], ["Dy", 0.4383, 0.4718, 0.8707], ["O", 0.5086, 0.0239, 0.5859], ["O", 0.1951, 0.7507, 0.706], ["O", 0.7357, 0.6667, 0.7951], ["B", 0.1361, 0.6761, 0.9549], ["B", 0.2669, 0.1171, 0.6136], ["O", 0.0379, 0.022, 0.9666], ["B", 0.5857, 0.1547, 0.5997], ["O", 0.807, 0.5858, 0.9226], ["O", 0.5312, 0.7797, 0.7514], ["O", 0.6583, 0.3363, 0.9654], ["B", 0.3389, 0.4073, 0.9542], ["Dy", 0.0973, 0.9092, 0.6653], ["B", 0.7756, 0.6638, 0.9402], ["O", 0.904, 0.9869, 0.6599], ["O", 0.8707, 0.339, 0.628], ["O", 0.278, 0.2675, 0.8855], ["O", 0.2067, 0.3492, 0.9675], ["Dy", 0.5193, 0.5719, 0.7758], ["O", 0.8947, 0.375, 0.7299], ["O", 0.5314, 0.0115, 0.9681], ["O", 0.1412, 0.8131, 0.5877], ["B", 0.5497, 0.8881, 0.6684], ["Dy", 0.5321, 0.1829, 0.7026], ["O", 0.6448, 0.5207, 0.8838], ["O", 0.6818, 0.7078, 0.9306], ["B", 0.6879, 0.4886, 0.9067], ["O", 0.8756, 0.6957, 0.5874], ["O", 0.6481, 0.6057, 0.7372], ["O", 0.2285, 0.7063, 0.8389], ["O", 0.3019, 0.102, 0.6881], ["B", 0.3038, 0.1608, 0.7802], ["O", 0.5058, 0.5022, 0.589], ["B", 0.2941, 0.6693, 0.8554], ["B", 0.9584, 0.2897, 0.7304], ["B", 0.2905, 0.7876, 0.6837], ["B", 0.8165, 0.9376, 0.6815], ["O", 0.1925, 0.1813, 0.6238], ["O", 0.1, 0.3363, 0.7367], ["O", 0.6467, 0.2887, 0.5887], ["O", 0.7054, 0.292, 0.6621], ["O", 0.9966, 0.1841, 0.7855], ["O", 0.3589, 0.4636, 0.742], ["B", 0.7008, 0.5143, 0.7323], ["B", 0.3318, 0.3545, 0.8124], ["O", 0.5819, 0.1184, 0.6265], ["Dy", 0.5, 0.6289, 0.6223], ["O", 0.6234, 0.3852, 0.7205], ["O", 0.2442, 0.3014, 0.682], ["O", 0.7168, 0.6819, 0.6385], ["O", 0.346, 0.691, 0.5909], ["B", 0.8066, 0.6435, 0.6521], ["O", 0.9995, 0.9967, 0.5867], ["O", 0.8911, 0.7157, 0.6734], ["O", 0.3792, 0.3037, 0.7901], ["O", 0.5159, 0.837, 0.6417], ["O", 0.3454, 0.6664, 0.9704], ["O", 0.3004, 0.1496, 0.9669], ["O", 0.1604, 0.0935, 0.775], ["O", 0.2808, 0.0224, 0.6295], ["B", 0.1781, 0.6475, 0.7237], ["O", 0.082, 0.6072, 0.7454], ["O", 0.7952, 0.1461, 0.967], ["O", 0.333, 0.1569, 0.5885], ["O", 0.3603, 0.6301, 0.8711], ["O", 0.4677, 0.0451, 0.7364], ["O", 0.1777, 0.3391, 0.5905], ["O", 0.4697, 0.4862, 0.9675], ["B", 0.633, 0.153, 0.6522], ["O", 0.6513, 0.8297, 0.9674], ["B", 0.2357, 0.452, 0.7337], ["B", 0.6432, 0.2896, 0.9386], ["B", 0.662, 0.1046, 0.9559], ["Dy", 0.1629, 0.6493, 0.7967], ["O", 0.6562, 0.1714, 0.9327], ["B", 0.4065, 0.0021, 0.7604], ["Dy", 0.8448, 0.9015, 0.6182], ["O", 0.1601, 0.8029, 0.9672], ["O", 0.6114, 0.3511, 0.9177], ["O", 0.818, 0.5263, 0.6412], ["O", 0.3761, 0.6632, 0.7874], ["O", 0.4402, 0.3253, 0.6632], ["O", 0.8425, 0.5615, 0.7423], ["B", 0.4338, 0.776, 0.769], ["B", 0.8025, 0.3967, 0.6433], ["O", 0.228, 0.6907, 0.9334], ["B", 0.2238, 0.3188, 0.6157], ["B", 0.9335, 0.5109, 0.7391], ["O", 0.5912, 0.0483, 0.6714], ["O", 0.1713, 0.1327, 0.9266], ["O", 0.4273, 0.8119, 0.6883], ["O", 0.1885, 0.3004, 0.8174]]}, "definitions": "The barrier for holes is the channel's valence edge less the insulator's, and that for electrons is the insulator's conduction edge less the channel's. By our own rule, the glass's valence edge passes over one filled level for every 20 anions, which in oxides usually puts it 0.2 to 0.7 eV under the highest, and with nitrogen can put it further. Its conduction edge passes over up to as many empty levels that are spread over fewer than ten atoms.", "run_times": ["r²SCAN and HSE06 on the channel's crystal in our DFT code (8 atoms): 8 s on 16 vCPUs (Intel Xeon).", "melt, quench and vibrations of the glass with PET-MAD, 6 runs (125 atoms): 2,394 to 2,657 s each on 4 vCPUs (AMD EPYC).", "r²SCAN relaxation of the glass in our DFT code, 6 runs (125 atoms): 428 to 557 s each on 16 vCPUs (AMD EPYC, Intel Xeon).", "levels of the glass in our DFT code, once with HSE06 and twice with dielectric-dependent PBE0, 6 runs (125 atoms): 253 to 632 s each on 16 vCPUs (AMD EPYC, Intel Xeon).", "melt and quench of the insulator on the channel with PET-MAD, 10 runs (295 atoms): 1,075 to 2,042 s each on 16 vCPUs (AMD EPYC, Intel Xeon).", "r²SCAN relaxation of the stack in our DFT code, 10 runs (391 atoms): 254 to 559 s each on 16 vCPUs (AMD EPYC, Intel Xeon)."]}